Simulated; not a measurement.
{"material": "AgMg(110) on C-ended W₂C(110) (ζ-Fe₂N structure)", "family": "metal films on conducting carbides and nitrides", "design": {"metal": "AgMg(110)", "substrate": "W2C(110):C"}, "interface": "AgMg(110) on C-ended W₂C(110) (ζ-Fe₂N structure)", "metal_structure": "caesium chloride", "model": "A clean film on a clean face, at 0 K. It is strained to a common cell with at least six of its atoms to a layer, and never to a smaller one or a multiple of that, even where the two lattices match, so it usually meets the face at many different sites. The work of adhesion is the work to part them, or twice the metal's surface energy if that is less. The contact angle follows from it by the Young–Dupré equation.", "method": "r²SCAN+rVV10 with PAW at 450 eV, in the DFT code. The learned potential PET-MAD searched for the face's reconstruction and the film's placing, and DFT relaxed the lowest that it found, with the ceramic's lower half held and the film's outer layers rigid. There is no dipole correction. Each material's crystal and surface energy, and an insulator's band edges, were calculated once beforehand, and aren't among this design's timed runs.", "check_against_measurements": {"summary": "The work of adhesion was compared with published wetting, mostly read at second hand (Samsonov 1980, Xiao 1996, Nicholas 1998, Frage 2002, and others). Nearly all is of liquid drops, whose works were divided by 0.78, the median ratio of the liquids' measured tensions to the calculated surface energies. Only six pairs on these crystals were scored, too few for a verdict. Changes between Ag, Cu, Co and Ni on TiN were 0.89 J/m² off, against 1.68 for predicting none. The one change of substrate was 2.7 J/m² off, against a single doubtful angle for Co on ZrN, so the least change is supported only for a change of metal. On TiN and TiC, Ag, Cu, Co and Sn came out 0.5 to 1.2 J/m² too high. Pairs that reacted in the laboratory or were disputed were left out, though some are allowed here, such as Co on TiC. The angle was not scored, and the height is unchecked. Those six are all on the rock salt structure. Two that were found later, Cu on Mo₂C and Ag on Ti₂SnC, were missed by 0.1 and 0.2 J/m². The second was calculated to wet fully, so its value is just twice silver's surface energy. The other structures are unchecked, as are films of Sb, Bi and compounds.", "properties": {"work of adhesion": {"bar": "missed, with an error in a change of 1.30 J/m² where at most 0.45 was allowed, on 4 independent changes where 8 were needed", "least_change_taken_as_resolved": "1.5 J/m²"}}}, "warnings": ["This face's ending names its highest atoms, or an ionic crystal's highest cation, which needn't make up its whole outer plane.", "The film is perfectly ordered, and none of its elements is let gather at a face. Its contact angle is only formal."], "work_of_adhesion_J_per_m2": 2.1, "work_to_part_J_per_m2": 2.1, "work_to_part_before_sides_relax_J_per_m2": 2.48, "work_to_part_by_PET_MAD_J_per_m2": 1.87, "given_back_as_sides_relax_J_per_m2": {"film": 0.22, "ceramic": 0.15}, "contact_angle_degrees": 21, "metal_surface_energy_J_per_m2": 1.09, "ceramic_surface_energy_mean_of_both_faces_J_per_m2": 3.34, "first_layer_above_highest_ceramic_atom_angstrom": 2.01, "first_layer_to_nearest_ceramic_atom": {"Ag–W": {"least_angstrom": 2.74, "mean_angstrom": 2.99, "film_atoms": 8, "film_atoms_near_the_least": 5, "near_means_within_angstrom": 0.35}, "Ag–C": {"least_angstrom": 2.21, "mean_angstrom": 2.93, "film_atoms": 8, "film_atoms_near_the_least": 2, "near_means_within_angstrom": 0.35}, "Mg–W": {"least_angstrom": 2.75, "mean_angstrom": 2.89, "film_atoms": 8, "film_atoms_near_the_least": 8, "near_means_within_angstrom": 0.35}, "Mg–C": {"least_angstrom": 2.22, "mean_angstrom": 2.5, "film_atoms": 8, "film_atoms_near_the_least": 6, "near_means_within_angstrom": 0.35}}, "in_the_top_angstrom_of_a_cell_of_the_bare_face": "4 C and 2 W", "area_angstrom2": 119.7, "film_principal_strains": [0.0114, -0.0323], "angle_as_laid_between_film_shortest_in_plane_bond_and_face_shortest_repeat_degrees": 20.3, "k_mesh": [3, 2, 1], "crystals": ["W₂C is indexed in Pbcn, with a = 4.710 Å, b = 6.064 Å, c = 5.195 Å, as DFT relaxed it. It started from the Materials Project's entry mp-2034, which PET-MAD relaxed first.", "AgMg is indexed in Pm-3m, with a = 3.288 Å, as DFT relaxed it. It started from the Crystallography Open Database's entry 1509456, which PET-MAD relaxed first."], "structure_relaxed_by_PET_MAD": {"cell_angstrom": [[7.679, -5.195, 0.0], [7.679, 10.39, 0.0], [0.0, 0.0, 30.439]], "elements": ["W", "W", "W", "W", "W", "W", "C", "C", "C", "C", "C", "C", "C", "C", "C", "C", "C", "C", "W", "W", "W", "W", "W", "W", "W", "W", "W", "W", "W", "W", "W", "W", "W", "W", "W", "W", "W", "W", "W", "W", "W", "W", "C", "C", "C", "C", "C", "C", "C", "C", "C", "C", "C", "C", "W", "W", "W", "W", "W", "W", "W", "W", "W", "W", "W", "W", "W", "W", "W", "W", "W", "W", "W", "W", "W", "W", "W", "W", "C", "C", "C", "C", "C", "C", "C", "C", "C", "C", "C", "C", "W", "W", "W", "W", "W", "W", "W", "W", "W", "W", "W", "W", "W", "W", "W", "W", "W", "W", "Mg", "Mg", "Mg", "Mg", "Mg", "Mg", "Mg", "Mg", "Ag", "Ag", "Ag", "Ag", "Ag", "Ag", "Ag", "Ag", "Mg", "Mg", "Mg", "Mg", "Mg", "Mg", "Mg", "Mg", "Ag", "Ag", "Ag", "Ag", "Ag", "Ag", "Ag", "Ag", "Mg", "Mg", "Mg", "Mg", "Mg", "Mg", "Mg", "Mg", "Ag", "Ag", "Ag", "Ag", "Ag", "Ag", "Ag", "Ag", "Mg", "Mg", "Mg", "Mg", "Mg", "Mg", "Mg", "Mg", "Ag", "Ag", "Ag", "Ag", "Ag", "Ag", "Ag", "Ag"], "positions_angstrom": [[2.898, 3.138, 15.598], [10.614, 3.111, 15.506], [2.963, -2.135, 15.509], [6.779, 4.72, 15.476], [14.456, 4.641, 15.573], [6.756, -0.475, 15.542], [8.675, -1.256, 15.719], [8.715, 3.945, 15.67], [8.745, 9.078, 15.822], [4.898, 3.864, 15.808], [12.532, 3.869, 15.712], [4.871, -1.321, 15.724], [3.651, 1.321, 14.89], [11.331, 1.282, 14.878], [11.377, 6.461, 14.841], [7.502, 1.315, 14.846], [7.53, 6.523, 14.825], [7.497, -3.908, 14.92], [1.734, 0.442, 14.76], [9.404, 0.453, 14.651], [9.452, 5.643, 14.627], [5.598, 2.165, 14.68], [5.573, 7.329, 14.674], [5.592, -3.051, 14.684], [4.38, 4.796, 13.905], [12.097, 4.807, 13.84], [4.375, -0.355, 13.856], [8.215, -2.234, 13.872], [8.223, 2.969, 13.838], [8.246, 8.202, 13.87], [3.204, 2.192, 12.941], [10.895, 2.181, 12.894], [10.904, 7.394, 12.889], [7.033, 0.402, 12.893], [7.058, 5.608, 12.892], [7.056, -4.787, 12.926], [9.698, -0.408, 12.038], [9.704, 4.794, 12.023], [2.024, -0.392, 12.038], [5.854, 3.004, 12.035], [13.548, 2.998, 12.025], [5.863, -2.198, 12.039], [3.948, 3.912, 11.992], [11.636, 3.911, 11.964], [3.956, -1.268, 11.974], [7.792, -1.322, 11.98], [7.793, 3.877, 11.961], [7.797, 9.08, 11.981], [6.622, 1.301, 11.036], [6.627, 6.494, 11.032], [6.628, -3.901, 11.049], [2.786, 1.31, 11.051], [10.466, 1.294, 11.036], [10.467, 6.497, 11.034], [4.697, 0.444, 11.033], [4.702, 5.622, 11.044], [12.386, 5.63, 11.026], [8.541, -3.034, 11.036], [8.541, 2.157, 11.025], [8.542, 7.365, 11.026], [7.377, 4.774, 10.085], [7.377, 9.969, 10.085], [7.377, -0.422, 10.085], [3.537, 3.019, 10.085], [11.216, 3.019, 10.085], [3.537, -2.176, 10.085], [6.082, 2.163, 9.182], [6.082, 7.358, 9.182], [6.082, -3.032, 9.182], [2.242, 0.434, 9.183], [9.921, 0.434, 9.183], [9.921, 5.629, 9.183], [4.942, 4.869, 8.243], [12.62, 4.869, 8.243], [4.942, -0.327, 8.243], [8.781, -2.272, 8.242], [8.781, 2.923, 8.242], [8.781, 8.118, 8.242], [6.859, 3.91, 8.284], [6.859, 9.105, 8.284], [6.859, -1.285, 8.284], [3.019, 3.883, 8.284], [10.698, 3.883, 8.284], [3.019, -1.313, 8.284], [3.2, 1.137, 5.502], [10.879, 1.137, 5.502], [10.879, 6.332, 5.502], [7.039, 1.46, 5.5], [7.039, 6.655, 5.5], [7.039, -3.735, 5.5], [7.689, 0.428, 7.279], [7.689, 5.623, 7.279], [7.689, -4.768, 7.279], [3.85, 2.17, 7.279], [11.529, 2.17, 7.279], [11.529, 7.365, 7.279], [10.107, -0.471, 6.526], [10.107, 4.724, 6.526], [2.428, -0.471, 6.526], [6.268, 3.07, 6.526], [6.268, 8.265, 6.526], [6.268, -2.126, 6.526], [9.094, -3.071, 5.757], [9.094, 2.124, 5.757], [9.094, 7.319, 5.757], [5.256, 0.473, 5.756], [5.256, 5.668, 5.756], [12.934, 5.668, 5.756], [2.175, -1.202, 17.991], [6.268, -3.892, 17.733], [4.296, 0.904, 17.038], [8.257, -1.309, 17.874], [6.006, 3.682, 17.887], [10.193, 1.202, 17.695], [8.172, 7.014, 16.95], [12.035, 3.917, 17.864], [5.239, -1.408, 18.038], [1.633, 1.399, 17.938], [7.018, 1.146, 17.984], [3.353, 3.71, 18.285], [9.018, 3.945, 17.9], [5.564, 6.446, 17.827], [10.867, 6.579, 17.953], [7.107, 9.14, 18.32], [4.194, -2.589, 20.3], [0.524, 0.038, 20.361], [6.247, -0.045, 20.312], [2.271, 2.59, 20.412], [8.072, 2.619, 20.228], [4.378, 5.201, 20.301], [10.056, 5.166, 20.26], [6.102, 7.756, 20.358], [3.437, 0.09, 20.045], [7.103, -2.636, 20.109], [5.19, 2.509, 20.213], [9.15, 0.061, 20.141], [7.273, 5.264, 19.91], [10.953, 2.552, 20.173], [8.936, 7.72, 20.143], [12.901, 5.232, 20.198], [2.346, -1.306, 22.614], [6.185, -3.904, 22.614], [4.266, 1.292, 22.614], [8.105, -1.306, 22.614], [6.185, 3.889, 22.614], [10.025, 1.292, 22.614], [8.105, 6.487, 22.614], [11.944, 3.889, 22.614], [5.226, -1.306, 22.615], [1.386, 1.292, 22.615], [7.145, 1.292, 22.615], [3.306, 3.889, 22.615], [9.065, 3.889, 22.615], [5.226, 6.487, 22.615], [10.985, 6.487, 22.615], [7.145, 9.084, 22.615], [4.266, -2.605, 24.939], [0.426, -0.007, 24.939], [6.185, -0.007, 24.939], [2.346, 2.59, 24.939], [8.105, 2.59, 24.939], [4.266, 5.188, 24.939], [10.025, 5.188, 24.939], [6.185, 7.786, 24.939], [3.306, -0.007, 24.939], [7.145, -2.605, 24.939], [5.226, 2.59, 24.939], [9.065, -0.007, 24.939], [7.145, 5.188, 24.939], [10.985, 2.59, 24.939], [9.065, 7.786, 24.939], [12.904, 5.188, 24.939]]}, "structure_relaxed_by_DFT": {"cell_angstrom": [[7.679, -5.195, 0.0], [7.679, 10.39, 0.0], [0.0, 0.0, 30.439]], "elements": ["W", "W", "W", "W", "W", "W", "C", "C", "C", "C", "C", "C", "C", "C", "C", "C", "C", "C", "W", "W", "W", "W", "W", "W", "W", "W", "W", "W", "W", "W", "W", "W", "W", "W", "W", "W", "W", "W", "W", "W", "W", "W", "C", "C", "C", "C", "C", "C", "C", "C", "C", "C", "C", "C", "W", "W", "W", "W", "W", "W", "W", "W", "W", "W", "W", "W", "W", "W", "W", "W", "W", "W", "W", "W", "W", "W", "W", "W", "C", "C", "C", "C", "C", "C", "C", "C", "C", "C", "C", "C", "W", "W", "W", "W", "W", "W", "W", "W", "W", "W", "W", "W", "W", "W", "W", "W", "W", "W", "Mg", "Mg", "Mg", "Mg", "Mg", "Mg", "Mg", "Mg", "Ag", "Ag", "Ag", "Ag", "Ag", "Ag", "Ag", "Ag", "Mg", "Mg", "Mg", "Mg", "Mg", "Mg", "Mg", "Mg", "Ag", "Ag", "Ag", "Ag", "Ag", "Ag", "Ag", "Ag", "Mg", "Mg", "Mg", "Mg", "Mg", "Mg", "Mg", "Mg", "Ag", "Ag", "Ag", "Ag", "Ag", "Ag", "Ag", "Ag", "Mg", "Mg", "Mg", "Mg", "Mg", "Mg", "Mg", "Mg", "Ag", "Ag", "Ag", "Ag", "Ag", "Ag", "Ag", "Ag"], "positions_angstrom": [[2.959, 3.145, 15.575], [10.68, 3.093, 15.504], [3.018, -2.13, 15.523], [6.829, 4.698, 15.48], [14.52, 4.643, 15.576], [6.822, -0.465, 15.551], [8.723, -1.256, 15.728], [8.764, 3.922, 15.664], [8.788, 9.074, 15.798], [4.94, 3.868, 15.796], [12.584, 3.877, 15.721], [4.92, -1.305, 15.719], [3.672, 1.324, 14.86], [11.356, 1.28, 14.858], [11.409, 6.471, 14.835], [7.531, 1.308, 14.818], [7.554, 6.502, 14.809], [7.513, -3.91, 14.906], [1.741, 0.428, 14.693], [9.421, 0.413, 14.592], [9.469, 5.613, 14.611], [5.599, 2.189, 14.636], [5.582, 7.344, 14.641], [5.606, -3.014, 14.631], [4.417, 4.815, 13.858], [12.126, 4.816, 13.818], [4.407, -0.356, 13.817], [8.246, -2.243, 13.835], [8.256, 2.954, 13.807], [8.28, 8.181, 13.834], [3.242, 2.183, 12.919], [10.938, 2.178, 12.884], [10.933, 7.386, 12.889], [7.059, 0.403, 12.881], [7.106, 5.613, 12.888], [7.092, -4.784, 12.912], [9.704, -0.419, 12.003], [9.713, 4.782, 11.993], [2.03, -0.402, 12.011], [5.865, 3.013, 12.001], [13.555, 3.004, 11.999], [5.868, -2.188, 12.006], [3.952, 3.916, 11.97], [11.642, 3.916, 11.95], [3.955, -1.269, 11.953], [7.794, -1.327, 11.956], [7.796, 3.871, 11.944], [7.8, 9.072, 11.96], [6.633, 1.299, 11.026], [6.635, 6.49, 11.028], [6.634, -3.904, 11.042], [2.792, 1.306, 11.04], [10.473, 1.295, 11.028], [10.477, 6.497, 11.032], [4.704, 0.443, 11.018], [4.706, 5.625, 11.029], [12.389, 5.631, 11.012], [8.543, -3.037, 11.02], [8.547, 2.157, 11.01], [8.549, 7.359, 11.021], [7.377, 4.774, 10.085], [7.377, 9.969, 10.085], [7.377, -0.422, 10.085], [3.537, 3.019, 10.085], [11.216, 3.019, 10.085], [3.537, -2.176, 10.085], [6.082, 2.163, 9.182], [6.082, 7.358, 9.182], [6.082, -3.032, 9.182], [2.242, 0.434, 9.183], [9.921, 0.434, 9.183], [9.921, 5.629, 9.183], [4.942, 4.869, 8.243], [12.62, 4.869, 8.243], [4.942, -0.327, 8.243], [8.781, -2.272, 8.242], [8.781, 2.923, 8.242], [8.781, 8.118, 8.242], [6.859, 3.91, 8.284], [6.859, 9.105, 8.284], [6.859, -1.285, 8.284], [3.019, 3.883, 8.284], [10.698, 3.883, 8.284], [3.019, -1.313, 8.284], [3.2, 1.137, 5.502], [10.879, 1.137, 5.502], [10.879, 6.332, 5.502], [7.039, 1.46, 5.5], [7.039, 6.655, 5.5], [7.039, -3.735, 5.5], [7.689, 0.428, 7.279], [7.689, 5.623, 7.279], [7.689, -4.768, 7.279], [3.85, 2.17, 7.279], [11.529, 2.17, 7.279], [11.529, 7.365, 7.279], [10.107, -0.471, 6.526], [10.107, 4.724, 6.526], [2.428, -0.471, 6.526], [6.268, 3.07, 6.526], [6.268, 8.265, 6.526], [6.268, -2.126, 6.526], [9.094, -3.071, 5.757], [9.094, 2.124, 5.757], [9.094, 7.319, 5.757], [5.256, 0.473, 5.756], [5.256, 5.668, 5.756], [12.934, 5.668, 5.756], [2.175, -1.233, 18.01], [6.23, -3.906, 17.728], [4.276, 0.893, 17.04], [8.222, -1.332, 17.892], [5.991, 3.712, 17.904], [10.16, 1.198, 17.674], [8.149, 7.006, 16.965], [12.01, 3.92, 17.879], [5.192, -1.428, 18.006], [1.578, 1.366, 17.874], [7.04, 1.174, 17.925], [3.325, 3.672, 18.233], [8.944, 3.938, 17.87], [5.495, 6.469, 17.749], [10.869, 6.551, 17.902], [7.098, 9.145, 18.285], [4.171, -2.594, 20.266], [0.509, 0.047, 20.321], [6.232, -0.042, 20.259], [2.237, 2.588, 20.372], [8.042, 2.621, 20.196], [4.355, 5.203, 20.234], [10.029, 5.168, 20.207], [6.064, 7.753, 20.302], [3.432, 0.106, 20.027], [7.049, -2.647, 20.111], [5.154, 2.501, 20.201], [9.144, 0.063, 20.142], [7.254, 5.294, 19.872], [10.898, 2.548, 20.148], [8.909, 7.726, 20.162], [12.892, 5.235, 20.204], [2.334, -1.313, 22.579], [6.174, -3.91, 22.579], [4.254, 1.285, 22.579], [8.094, -1.313, 22.579], [6.174, 3.882, 22.579], [10.013, 1.285, 22.579], [8.094, 6.48, 22.579], [11.933, 3.882, 22.579], [5.214, -1.313, 22.579], [1.375, 1.285, 22.579], [7.134, 1.285, 22.579], [3.294, 3.882, 22.579], [9.054, 3.882, 22.579], [5.214, 6.48, 22.579], [10.973, 6.48, 22.579], [7.134, 9.078, 22.579], [4.254, -2.612, 24.904], [0.415, -0.014, 24.904], [6.174, -0.014, 24.904], [2.334, 2.584, 24.904], [8.094, 2.584, 24.904], [4.254, 5.181, 24.904], [10.013, 5.181, 24.904], [6.174, 7.779, 24.904], [3.294, -0.014, 24.904], [7.134, -2.612, 24.904], [5.214, 2.584, 24.904], [9.054, -0.014, 24.904], [7.134, 5.181, 24.904], [10.973, 2.584, 24.904], [9.054, 7.779, 24.904], [12.893, 5.181, 24.904]]}, "run_times": ["search of a film's placings with PET-MAD (172 atoms): 169 s on 16 vCPUs (AMD EPYC).", "r²SCAN+rVV10 relaxation of a slab, 5 runs (64 to 172 atoms): 33 to 609 s each on 16 vCPUs (AMD EPYC, Intel Xeon)."]}